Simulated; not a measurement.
{"material": "amorphous LaNbO₄ on GaN", "family": "amorphous insulators on GaN and silicon carbide", "design": {"channel": "GaN", "host": "Nb", "guest": "La", "share": 0.5, "nitrogen": 0}, "what": "one periodic stack of amorphous LaNbO₄ and GaN(0001), with two interfaces", "formula": "Ga120La17Nb17H18N120O77", "method": "Quenched from the melt with the learned potential PET-MAD, and partly relaxed in r²SCAN with the channel's inner planes held. The barriers use this stack's line-up, HSE06 edges for the channel, and dielectric-dependent PBE0 edges for the vibrating glass. The channel is two mirrored halves, whose backs are capped with hydrogen and face each other across a gap.", "check_against_measurements": {"summary": "Barriers for holes were compared with 18 photoemission values from three groups, mostly of simple oxides on GaN. A change of insulator within one group's values was 0.63 eV off, against 1.03 eV for predicting no change, but among the metal oxides alone it was hardly better than predicting no change. Barriers for electrons failed the same check (1.6 eV off, no better than no change), and oxynitrides, the interface's own dipole and the other properties are unchecked.", "properties": {"barrier for holes": {"bar": "missed, with an error in a change of 0.63 eV, where 0.5 was allowed and predicting no change gives 1.03", "least_change_taken_as_resolved": "0.65 eV"}}, "failed": {"barrier for electrons": "an error in a change of 1.63 eV, against a bar of 0.50 and 1.60 for predicting no change"}}, "known_limit": "Against 12 measured cases on GaN and SiC, ten of this method's conduction edges were within about 0.8 eV, as often high as low. MgO's was about 3 eV too low, and that of an oxide of Al and Ti 1.5 eV too high. So a change in the barrier for electrons between insulators was no better than predicting none.", "caveats": ["By our own rule, a cell is partly crystallised if its cations' strongest Bragg peak is over half a perfect crystal's. Glassy ones have 0.15 to 0.4 of it, and some lie between.", "The hybrid's gaps of these glasses can miss those of real films by about 2 eV either way. Silica's is 9.9 eV against a measured 8.9 (Afanas'ev and Stesmans, 2000), and MgO's barriers on GaN are 2.3 eV for holes and 0.1 for electrons, against a measured 1.2 and 2.8 (Supardan and colleagues, 2019)."], "against_photoemission": "This very pair wasn't compared. In the check's La₂O₃ on GaN, the barrier for holes is 0.97 eV below one group's measured value. This design may miss by another amount.", "quench_ps": 13.8, "partly_crystallised": false, "strongest_bragg_peak_of_the_cations": 0.265, "barriers_ev": {"electrons": 1.619, "holes": 0.586}, "r2scan_gap_at_one_k_point_ev": 2.351, "largest_force_left_ev_angstrom": 0.609, "structure_from_learned_potential": {"lattice_angstrom": [[9.567, 5.524, 0.0], [-9.567, 5.524, 0.0], [0.0, 0.0, 48.568]], "sites_fractional": [["Ga", 0.9977, 0.4954, 0.576], ["Ga", 0.1712, 0.8429, 0.5761], ["Ga", 0.0039, 0.0044, 0.5772], ["Ga", 0.1696, 0.3364, 0.578], ["Ga", 0.3309, 0.6709, 0.579], ["Ga", 0.336, 0.1719, 0.5769], ["Ga", 0.5046, 0.5039, 0.5788], ["Ga", 0.669, 0.8352, 0.5799], ["Ga", 0.5007, 0.0042, 0.5768], ["Ga", 0.6667, 0.3364, 0.5776], ["Ga", 0.845, 0.6691, 0.5774], ["Ga", 0.8387, 0.1687, 0.5759], ["N", 0.1638, 0.6695, 0.5649], ["N", 0.3377, 0.0069, 0.5635], ["N", 0.1698, 0.1713, 0.5642], ["N", 0.3371, 0.5052, 0.5659], ["N", 0.5018, 0.8355, 0.5658], ["N", 0.5013, 0.3378, 0.5642], ["N", 0.6733, 0.6701, 0.5663], ["N", 0.8339, 0.9984, 0.5647], ["N", 0.67, 0.1703, 0.5649], ["N", 0.8334, 0.4987, 0.5639], ["N", 0.0041, 0.8393, 0.5638], ["N", 0.0048, 0.3341, 0.5632], ["Ga", 0.1666, 0.667, 0.5243], ["Ga", 0.334, 0.0012, 0.5236], ["Ga", 0.1671, 0.1674, 0.5241], ["Ga", 0.334, 0.5006, 0.5249], ["Ga", 0.5005, 0.8332, 0.5248], ["Ga", 0.5001, 0.3342, 0.5241], ["Ga", 0.6675, 0.6672, 0.5251], ["Ga", 0.8331, 0.9989, 0.5243], ["Ga", 0.6671, 0.1675, 0.5242], ["Ga", 0.833, 0.4997, 0.5239], ["Ga", 0.0004, 0.8342, 0.5238], ["Ga", 0.0011, 0.3334, 0.5235], ["N", 0.0, 0.5, 0.511], ["N", 0.1667, 0.8333, 0.511], ["N", 0.0, 0.0, 0.511], ["N", 0.1667, 0.3333, 0.511], ["N", 0.3333, 0.6667, 0.511], ["N", 0.3333, 0.1667, 0.511], ["N", 0.5, 0.5, 0.511], ["N", 0.6667, 0.8333, 0.511], ["N", 0.5, 0.0, 0.511], ["N", 0.6667, 0.3333, 0.511], ["N", 0.8333, 0.6667, 0.511], ["N", 0.8333, 0.1667, 0.511], ["Ga", 0.0, 0.5, 0.4707], ["Ga", 0.1667, 0.8333, 0.4707], ["Ga", 0.0, 0.0, 0.4707], ["Ga", 0.1667, 0.3333, 0.4707], ["Ga", 0.3333, 0.6667, 0.4707], ["Ga", 0.3333, 0.1667, 0.4707], ["Ga", 0.5, 0.5, 0.4707], ["Ga", 0.6667, 0.8333, 0.4707], ["Ga", 0.5, 0.0, 0.4707], ["Ga", 0.6667, 0.3333, 0.4707], ["Ga", 0.8333, 0.6667, 0.4707], ["Ga", 0.8333, 0.1667, 0.4707], ["N", 0.1667, 0.6667, 0.4576], ["N", 0.3333, 1.0, 0.4576], ["N", 0.1667, 0.1667, 0.4576], ["N", 0.3333, 0.5, 0.4576], ["N", 0.5, 0.8333, 0.4576], ["N", 0.5, 0.3333, 0.4576], ["N", 0.6667, 0.6667, 0.4576], ["N", 0.8333, 1.0, 0.4576], ["N", 0.6667, 0.1667, 0.4576], ["N", 0.8333, 0.5, 0.4576], ["N", 0.0, 0.8333, 0.4576], ["N", 1.0, 0.3333, 0.4576], ["Ga", 0.1667, 0.6667, 0.4173], ["Ga", 0.3333, 1.0, 0.4173], ["Ga", 0.1667, 0.1667, 0.4173], ["Ga", 0.3333, 0.5, 0.4173], ["Ga", 0.5, 0.8333, 0.4173], ["Ga", 0.5, 0.3333, 0.4173], ["Ga", 0.6667, 0.6667, 0.4173], ["Ga", 0.8333, 1.0, 0.4173], ["Ga", 0.6667, 0.1667, 0.4173], ["Ga", 0.8333, 0.5, 0.4173], ["Ga", 0.0, 0.8333, 0.4173], ["Ga", 1.0, 0.3333, 0.4173], ["N", 0.0, 0.5, 0.4041], ["N", 0.1667, 0.8333, 0.4041], ["N", 0.0, 0.0, 0.4041], ["N", 0.1667, 0.3333, 0.4041], ["N", 0.3333, 0.6667, 0.4041], ["N", 0.3333, 0.1667, 0.4041], ["N", 0.5, 0.5, 0.4041], ["N", 0.6667, 0.8333, 0.4041], ["N", 0.5, 0.0, 0.4041], ["N", 0.6667, 0.3333, 0.4041], ["N", 0.8333, 0.6667, 0.4041], ["N", 0.8333, 0.1667, 0.4041], ["Ga", 0.0, 0.5, 0.3638], ["Ga", 0.1667, 0.8333, 0.3638], ["Ga", 0.0, 0.0, 0.3638], ["Ga", 0.1667, 0.3333, 0.3638], ["Ga", 0.3333, 0.6667, 0.3638], ["Ga", 0.3333, 0.1667, 0.3638], ["Ga", 0.5, 0.5, 0.3638], ["Ga", 0.6667, 0.8333, 0.3638], ["Ga", 0.5, 0.0, 0.3638], ["Ga", 0.6667, 0.3333, 0.3638], ["Ga", 0.8333, 0.6667, 0.3638], ["Ga", 0.8333, 0.1667, 0.3638], ["N", 0.1667, 0.6667, 0.3506], ["N", 0.3333, 1.0, 0.3506], ["N", 0.1667, 0.1667, 0.3506], ["N", 0.3333, 0.5, 0.3506], ["N", 0.5, 0.8333, 0.3506], ["N", 0.5, 0.3333, 0.3506], ["N", 0.6667, 0.6667, 0.3506], ["N", 0.8333, 1.0, 0.3506], ["N", 0.6667, 0.1667, 0.3506], ["N", 0.8333, 0.5, 0.3506], ["N", 0.0, 0.8333, 0.3506], ["N", 1.0, 0.3333, 0.3506], ["H", 0.3333, 1.0, 0.3296], ["H", 0.1667, 0.1667, 0.3296], ["H", 0.3333, 0.5, 0.3296], ["H", 0.5, 0.8333, 0.3296], ["H", 0.6667, 0.6667, 0.3296], ["H", 0.6667, 0.1667, 0.3296], ["H", 0.8333, 0.5, 0.3296], ["H", 0.0, 0.8333, 0.3296], ["H", 1.0, 0.3333, 0.3296], ["Ga", 0.9925, 0.4992, 0.001], ["Ga", 0.1635, 0.8412, 0.9998], ["Ga", 0.9956, 0.0005, 0.0068], ["Ga", 0.157, 0.3291, 0.9949], ["Ga", 0.326, 0.6651, 0.998], ["Ga", 0.3337, 0.1686, 0.0003], ["Ga", 0.499, 0.5046, 0.0019], ["Ga", 0.6591, 0.8332, 0.0002], ["Ga", 0.4937, 0.9994, 0.0011], ["Ga", 0.662, 0.3375, 0.0006], ["Ga", 0.8295, 0.6684, 0.0016], ["Ga", 0.8257, 0.1707, 0.0013], ["N", 0.1606, 0.67, 0.012], ["N", 0.3296, 0.0019, 0.0139], ["N", 0.164, 0.1687, 0.012], ["N", 0.3243, 0.4954, 0.0114], ["N", 0.4914, 0.8301, 0.0134], ["N", 0.4957, 0.3356, 0.0137], ["N", 0.6648, 0.6724, 0.0143], ["N", 0.8287, 0.0028, 0.0129], ["N", 0.6589, 0.1689, 0.0141], ["N", 0.8288, 0.5016, 0.0144], ["N", 0.9959, 0.8347, 0.0143], ["N", 0.998, 0.3331, 0.0125], ["Ga", 0.1666, 0.6673, 0.0528], ["Ga", 0.3331, 0.0001, 0.0537], ["Ga", 0.1685, 0.1696, 0.0535], ["Ga", 0.3313, 0.4993, 0.0524], ["Ga", 0.4981, 0.8322, 0.0533], ["Ga", 0.5001, 0.3337, 0.0538], ["Ga", 0.6665, 0.6676, 0.054], ["Ga", 0.831, 0.0001, 0.0542], ["Ga", 0.6652, 0.1671, 0.0539], ["Ga", 0.8328, 0.4997, 0.054], ["Ga", 1.0, 0.832, 0.0546], ["Ga", 0.001, 0.3336, 0.053], ["N", 0.0, 0.5, 0.0667], ["N", 0.1667, 0.8333, 0.0667], ["N", 0.0, 0.0, 0.0667], ["N", 0.1667, 0.3333, 0.0667], ["N", 0.3333, 0.6667, 0.0667], ["N", 0.3333, 0.1667, 0.0667], ["N", 0.5, 0.5, 0.0667], ["N", 0.6667, 0.8333, 0.0667], ["N", 0.5, 0.0, 0.0667], ["N", 0.6667, 0.3333, 0.0667], ["N", 0.8333, 0.6667, 0.0667], ["N", 0.8333, 0.1667, 0.0667], ["Ga", 0.0, 0.5, 0.1069], ["Ga", 0.1667, 0.8333, 0.1069], ["Ga", 0.0, 0.0, 0.1069], ["Ga", 0.1667, 0.3333, 0.1069], ["Ga", 0.3333, 0.6667, 0.1069], ["Ga", 0.3333, 0.1667, 0.1069], ["Ga", 0.5, 0.5, 0.1069], ["Ga", 0.6667, 0.8333, 0.1069], ["Ga", 0.5, 0.0, 0.1069], ["Ga", 0.6667, 0.3333, 0.1069], ["Ga", 0.8333, 0.6667, 0.1069], ["Ga", 0.8333, 0.1667, 0.1069], ["N", 0.1667, 0.6667, 0.1201], ["N", 0.3333, 1.0, 0.1201], ["N", 0.1667, 0.1667, 0.1201], ["N", 0.3333, 0.5, 0.1201], ["N", 0.5, 0.8333, 0.1201], ["N", 0.5, 0.3333, 0.1201], ["N", 0.6667, 0.6667, 0.1201], ["N", 0.8333, 1.0, 0.1201], ["N", 0.6667, 0.1667, 0.1201], ["N", 0.8333, 0.5, 0.1201], ["N", 0.0, 0.8333, 0.1201], ["N", 1.0, 0.3333, 0.1201], ["Ga", 0.1667, 0.6667, 0.1604], ["Ga", 0.3333, 1.0, 0.1604], ["Ga", 0.1667, 0.1667, 0.1604], ["Ga", 0.3333, 0.5, 0.1604], ["Ga", 0.5, 0.8333, 0.1604], ["Ga", 0.5, 0.3333, 0.1604], ["Ga", 0.6667, 0.6667, 0.1604], ["Ga", 0.8333, 1.0, 0.1604], ["Ga", 0.6667, 0.1667, 0.1604], ["Ga", 0.8333, 0.5, 0.1604], ["Ga", 0.0, 0.8333, 0.1604], ["Ga", 1.0, 0.3333, 0.1604], ["N", 0.0, 0.5, 0.1736], ["N", 0.1667, 0.8333, 0.1736], ["N", 0.0, 0.0, 0.1736], ["N", 0.1667, 0.3333, 0.1736], ["N", 0.3333, 0.6667, 0.1736], ["N", 0.3333, 0.1667, 0.1736], ["N", 0.5, 0.5, 0.1736], ["N", 0.6667, 0.8333, 0.1736], ["N", 0.5, 0.0, 0.1736], ["N", 0.6667, 0.3333, 0.1736], ["N", 0.8333, 0.6667, 0.1736], ["N", 0.8333, 0.1667, 0.1736], ["Ga", 0.0, 0.5, 0.2139], ["Ga", 0.1667, 0.8333, 0.2139], ["Ga", 0.0, 0.0, 0.2139], ["Ga", 0.1667, 0.3333, 0.2139], ["Ga", 0.3333, 0.6667, 0.2139], ["Ga", 0.3333, 0.1667, 0.2139], ["Ga", 0.5, 0.5, 0.2139], ["Ga", 0.6667, 0.8333, 0.2139], ["Ga", 0.5, 0.0, 0.2139], ["Ga", 0.6667, 0.3333, 0.2139], ["Ga", 0.8333, 0.6667, 0.2139], ["Ga", 0.8333, 0.1667, 0.2139], ["N", 0.1667, 0.6667, 0.2271], ["N", 0.3333, 1.0, 0.2271], ["N", 0.1667, 0.1667, 0.2271], ["N", 0.3333, 0.5, 0.2271], ["N", 0.5, 0.8333, 0.2271], ["N", 0.5, 0.3333, 0.2271], ["N", 0.6667, 0.6667, 0.2271], ["N", 0.8333, 1.0, 0.2271], ["N", 0.6667, 0.1667, 0.2271], ["N", 0.8333, 0.5, 0.2271], ["N", 0.0, 0.8333, 0.2271], ["N", 1.0, 0.3333, 0.2271], ["H", 0.3333, 1.0, 0.2481], ["H", 0.1667, 0.1667, 0.2481], ["H", 0.3333, 0.5, 0.2481], ["H", 0.5, 0.8333, 0.2481], ["H", 0.6667, 0.6667, 0.2481], ["H", 0.6667, 0.1667, 0.2481], ["H", 0.8333, 0.5, 0.2481], ["H", 0.0, 0.8333, 0.2481], ["H", 1.0, 0.3333, 0.2481], ["O", 0.3332, 0.87, 0.6626], ["Nb", 0.2435, 0.0384, 0.9348], ["O", 0.0808, 0.0522, 0.9279], ["O", 0.4904, 0.1756, 0.6596], ["Nb", 0.947, 0.3477, 0.7619], ["Nb", 0.5156, 0.7512, 0.8223], ["O", 0.5397, 0.3115, 0.718], ["O", 0.3432, 0.1656, 0.9625], ["Nb", 0.3427, 0.0053, 0.6403], ["O", 0.4913, 0.9939, 0.9632], ["O", 0.3919, 0.7634, 0.7979], ["O", 0.3339, 0.3241, 0.658], ["Nb", 0.1558, 0.1586, 0.6406], ["O", 0.0239, 0.1824, 0.6598], ["La", 0.5647, 0.2881, 0.8903], ["O", 0.9187, 0.8398, 0.8658], ["O", 0.5532, 0.8892, 0.8511], ["La", 0.197, 0.1704, 0.8639], ["La", 0.1328, 0.676, 0.9358], ["O", 0.7142, 0.2381, 0.7514], ["O", 0.3019, 0.6667, 0.6162], ["O", 0.9825, 0.4572, 0.6138], ["O", 0.4346, 0.3646, 0.8616], ["La", 0.7584, 0.706, 0.643], ["O", 0.4345, 0.0907, 0.8556], ["O", 0.4928, 0.0947, 0.7929], ["Nb", 0.3609, 0.0466, 0.8201], ["O", 0.5322, 0.4535, 0.9154], ["O", 0.7855, 0.5833, 0.73], ["O", 0.1847, 0.334, 0.8977], ["O", 0.9703, 0.1134, 0.8816], ["Nb", 0.515, 0.3451, 0.641], ["O", 0.0589, 0.8844, 0.7201], ["La", 0.7407, 0.8987, 0.8804], ["O", 0.6529, 0.8666, 0.9634], ["O", 0.3058, 0.6364, 0.8471], ["Nb", 0.4886, 0.8623, 0.7076], ["O", 0.9508, 0.3755, 0.7244], ["O", 0.2348, 0.8578, 0.8267], ["O", 0.1879, 0.3502, 0.8425], ["Nb", 0.6259, 0.9885, 0.9409], ["O", 0.2037, 0.8805, 0.6141], ["La", 0.6428, 0.0141, 0.7736], ["O", 0.7864, 0.4647, 0.917], ["Nb", 0.9041, 0.7341, 0.7067], ["O", 0.1171, 0.4809, 0.6599], ["Nb", 0.5646, 0.5036, 0.84], ["O", 0.0352, 0.026, 0.615], ["La", 0.5474, 0.5286, 0.7155], ["O", 0.8224, 0.0428, 0.9244], ["O", 0.6744, 0.3734, 0.9626], ["O", 0.5451, 0.8806, 0.9095], ["Nb", 0.6826, 0.5383, 0.9414], ["O", 0.1539, 0.8724, 0.9627], ["O", 0.499, 0.4785, 0.7585], ["La", 0.6699, 0.0258, 0.6424], ["O", 0.4431, 0.6903, 0.6886], ["O", 0.2489, 0.6035, 0.9007], ["Nb", 0.8686, 0.6763, 0.8832], ["O", 0.5795, 0.8488, 0.7374], ["O", 0.8839, 0.1688, 0.7751], ["O", 0.1414, 0.3032, 0.9565], ["O", 0.769, 0.7016, 0.9122], ["O", 0.2993, 0.6409, 0.9607], ["La", 0.6632, 0.4015, 0.7691], ["La", 0.3406, 0.4872, 0.9328], ["O", 0.8949, 0.6761, 0.6142], ["O", 0.9616, 0.4769, 0.9633], ["O", 0.2586, 0.1966, 0.7489], ["O", 0.5333, 0.529, 0.9645], ["O", 0.7306, 0.5175, 0.8623], ["O", 0.6729, 0.8376, 0.6187], ["O", 0.5139, 0.506, 0.6178], ["La", 0.7253, 0.2845, 0.7042], ["O", 0.8545, 0.1686, 0.6137], ["La", 0.3502, 0.5497, 0.647], ["O", 0.6231, 0.4847, 0.6664], ["La", 0.0909, 0.6678, 0.6397], ["O", 0.4577, 0.5497, 0.8145], ["O", 0.201, 0.0372, 0.6613], ["La", 0.2897, 0.3415, 0.7831], ["O", 0.7873, 0.1786, 0.9643], ["O", 0.9414, 0.6713, 0.6739], ["O", 0.5987, 0.4063, 0.8131], ["O", 0.628, 0.0243, 0.6901], ["La", 0.2967, 0.0917, 0.7166], ["La", 0.3535, 0.8411, 0.876], ["O", 0.1611, 0.3267, 0.6169], ["O", 0.9584, 0.3314, 0.9175], ["Nb", 0.0097, 0.1798, 0.9182], ["Nb", 0.8172, 0.3315, 0.9391], ["O", 0.0351, 0.6909, 0.8929], ["O", 0.6606, 0.1761, 0.92], ["O", 0.1377, 0.4402, 0.7771], ["O", 0.6735, 0.862, 0.8032], ["O", 0.8275, 0.6737, 0.9641], ["O", 0.6404, 0.3456, 0.6152], ["O", 0.8223, 0.2672, 0.6604], ["O", 0.0325, 0.483, 0.8518], ["O", 0.4934, 0.0213, 0.6152], ["Nb", 0.9828, 0.3224, 0.6401], ["Nb", 0.1749, 0.4735, 0.8675], ["O", 0.7719, 0.7716, 0.6919], ["O", 0.3315, 0.1612, 0.9043], ["O", 0.377, 0.9248, 0.7229], ["O", 0.3381, 0.1817, 0.6159], ["O", 0.2811, 0.9068, 0.9162], ["La", 0.1473, 0.6125, 0.8087], ["O", 0.9104, 0.4741, 0.7821], ["O", 0.2659, 0.1452, 0.8165], ["O", 0.6226, 0.6917, 0.8533]]}, "structure_after_r2scan": {"lattice_angstrom": [[9.567, 5.524, 0.0], [-9.567, 5.524, 0.0], [0.0, 0.0, 48.568]], "sites_fractional": [["Ga", 0.9972, 0.4938, 0.5758], ["Ga", 0.1696, 0.8404, 0.5756], ["Ga", 0.003, 0.0025, 0.5774], ["Ga", 0.1687, 0.3342, 0.578], ["Ga", 0.3307, 0.6688, 0.5794], ["Ga", 0.3345, 0.1698, 0.5767], ["Ga", 0.5036, 0.5018, 0.579], ["Ga", 0.6688, 0.8328, 0.5804], ["Ga", 0.4994, 0.0018, 0.5765], ["Ga", 0.6664, 0.3347, 0.5774], ["Ga", 0.8425, 0.6677, 0.5782], ["Ga", 0.8379, 0.1668, 0.5757], ["N", 0.1638, 0.6677, 0.5647], ["N", 0.3367, 0.0051, 0.5632], ["N", 0.1686, 0.1693, 0.564], ["N", 0.3362, 0.503, 0.5658], ["N", 0.5016, 0.8336, 0.5657], ["N", 0.5005, 0.336, 0.5641], ["N", 0.6717, 0.668, 0.5662], ["N", 0.8333, 0.9966, 0.5646], ["N", 0.6692, 0.1685, 0.5647], ["N", 0.833, 0.4983, 0.564], ["N", 0.0023, 0.8371, 0.5638], ["N", 0.0042, 0.3323, 0.5631], ["Ga", 0.1667, 0.6667, 0.5244], ["Ga", 0.334, 0.0011, 0.5235], ["Ga", 0.1668, 0.1672, 0.5242], ["Ga", 0.3339, 0.5004, 0.5251], ["Ga", 0.5006, 0.8329, 0.525], ["Ga", 0.5, 0.3341, 0.5243], ["Ga", 0.6674, 0.6671, 0.5253], ["Ga", 0.8329, 0.9984, 0.5245], ["Ga", 0.667, 0.1673, 0.5243], ["Ga", 0.8329, 0.4999, 0.5241], ["Ga", 0.9998, 0.8338, 0.524], ["Ga", 0.0011, 0.3331, 0.5236], ["N", 0.0, 0.5, 0.511], ["N", 0.1667, 0.8333, 0.511], ["N", 0.0, 0.0, 0.511], ["N", 0.1667, 0.3333, 0.511], ["N", 0.3333, 0.6667, 0.511], ["N", 0.3333, 0.1667, 0.511], ["N", 0.5, 0.5, 0.511], ["N", 0.6667, 0.8333, 0.511], ["N", 0.5, 0.0, 0.511], ["N", 0.6667, 0.3333, 0.511], ["N", 0.8333, 0.6667, 0.511], ["N", 0.8333, 0.1667, 0.511], ["Ga", 0.0, 0.5, 0.4707], ["Ga", 0.1667, 0.8333, 0.4707], ["Ga", 0.0, 0.0, 0.4707], ["Ga", 0.1667, 0.3333, 0.4707], ["Ga", 0.3333, 0.6667, 0.4707], ["Ga", 0.3333, 0.1667, 0.4707], ["Ga", 0.5, 0.5, 0.4707], ["Ga", 0.6667, 0.8333, 0.4707], ["Ga", 0.5, 0.0, 0.4707], ["Ga", 0.6667, 0.3333, 0.4707], ["Ga", 0.8333, 0.6667, 0.4707], ["Ga", 0.8333, 0.1667, 0.4707], ["N", 0.1667, 0.6667, 0.4576], ["N", 0.3333, 1.0, 0.4576], ["N", 0.1667, 0.1667, 0.4576], ["N", 0.3333, 0.5, 0.4576], ["N", 0.5, 0.8333, 0.4576], ["N", 0.5, 0.3333, 0.4576], ["N", 0.6667, 0.6667, 0.4576], ["N", 0.8333, 1.0, 0.4576], ["N", 0.6667, 0.1667, 0.4576], ["N", 0.8333, 0.5, 0.4576], ["N", 0.0, 0.8333, 0.4576], ["N", 1.0, 0.3333, 0.4576], ["Ga", 0.1667, 0.6667, 0.4173], ["Ga", 0.3333, 1.0, 0.4173], ["Ga", 0.1667, 0.1667, 0.4173], ["Ga", 0.3333, 0.5, 0.4173], ["Ga", 0.5, 0.8333, 0.4173], ["Ga", 0.5, 0.3333, 0.4173], ["Ga", 0.6667, 0.6667, 0.4173], ["Ga", 0.8333, 1.0, 0.4173], ["Ga", 0.6667, 0.1667, 0.4173], ["Ga", 0.8333, 0.5, 0.4173], ["Ga", 0.0, 0.8333, 0.4173], ["Ga", 1.0, 0.3333, 0.4173], ["N", 0.0, 0.5, 0.4041], ["N", 0.1667, 0.8333, 0.4041], ["N", 0.0, 0.0, 0.4041], ["N", 0.1667, 0.3333, 0.4041], ["N", 0.3333, 0.6667, 0.4041], ["N", 0.3333, 0.1667, 0.4041], ["N", 0.5, 0.5, 0.4041], ["N", 0.6667, 0.8333, 0.4041], ["N", 0.5, 0.0, 0.4041], ["N", 0.6667, 0.3333, 0.4041], ["N", 0.8333, 0.6667, 0.4041], ["N", 0.8333, 0.1667, 0.4041], ["Ga", 0.0, 0.5, 0.3638], ["Ga", 0.1667, 0.8333, 0.3638], ["Ga", 0.0, 0.0, 0.3638], ["Ga", 0.1667, 0.3333, 0.3638], ["Ga", 0.3333, 0.6667, 0.3638], ["Ga", 0.3333, 0.1667, 0.3638], ["Ga", 0.5, 0.5, 0.3638], ["Ga", 0.6667, 0.8333, 0.3638], ["Ga", 0.5, 0.0, 0.3638], ["Ga", 0.6667, 0.3333, 0.3638], ["Ga", 0.8333, 0.6667, 0.3638], ["Ga", 0.8333, 0.1667, 0.3638], ["N", 0.1667, 0.6667, 0.3506], ["N", 0.3333, 1.0, 0.3506], ["N", 0.1667, 0.1667, 0.3506], ["N", 0.3333, 0.5, 0.3506], ["N", 0.5, 0.8333, 0.3506], ["N", 0.5, 0.3333, 0.3506], ["N", 0.6667, 0.6667, 0.3506], ["N", 0.8333, 1.0, 0.3506], ["N", 0.6667, 0.1667, 0.3506], ["N", 0.8333, 0.5, 0.3506], ["N", 0.0, 0.8333, 0.3506], ["N", 1.0, 0.3333, 0.3506], ["H", 0.3333, 1.0, 0.3296], ["H", 0.1667, 0.1667, 0.3296], ["H", 0.3333, 0.5, 0.3296], ["H", 0.5, 0.8333, 0.3296], ["H", 0.6667, 0.6667, 0.3296], ["H", 0.6667, 0.1667, 0.3296], ["H", 0.8333, 0.5, 0.3296], ["H", 0.0, 0.8333, 0.3296], ["H", 1.0, 0.3333, 0.3296], ["Ga", 0.9953, 0.4971, 0.0005], ["Ga", 0.167, 0.8376, 0.9996], ["Ga", 0.9991, 0.9997, 0.0059], ["Ga", 0.1618, 0.328, 0.9952], ["Ga", 0.3311, 0.6622, 0.9979], ["Ga", 0.3369, 0.1658, 0.9997], ["Ga", 0.5027, 0.5028, 0.0015], ["Ga", 0.6631, 0.8321, 0.0002], ["Ga", 0.4974, 0.9973, 0.0002], ["Ga", 0.6653, 0.3352, 0.0002], ["Ga", 0.8319, 0.6667, 0.0013], ["Ga", 0.8295, 0.1687, 0.0014], ["N", 0.1643, 0.667, 0.0119], ["N", 0.333, 0.9995, 0.0137], ["N", 0.1681, 0.1669, 0.0121], ["N", 0.3287, 0.4936, 0.0118], ["N", 0.4951, 0.8288, 0.0133], ["N", 0.4989, 0.3333, 0.0135], ["N", 0.6678, 0.6707, 0.0143], ["N", 0.8325, 0.0015, 0.0133], ["N", 0.662, 0.167, 0.0138], ["N", 0.832, 0.5, 0.0142], ["N", 0.9994, 0.8336, 0.0139], ["N", 0.0016, 0.3321, 0.0127], ["Ga", 0.167, 0.6669, 0.0525], ["Ga", 0.3337, 1.0, 0.0534], ["Ga", 0.1689, 0.1694, 0.0533], ["Ga", 0.3319, 0.499, 0.0523], ["Ga", 0.4985, 0.8322, 0.0531], ["Ga", 0.5003, 0.3334, 0.0534], ["Ga", 0.6667, 0.6674, 0.0539], ["Ga", 0.8317, 1.0, 0.0541], ["Ga", 0.6652, 0.1668, 0.0536], ["Ga", 0.8331, 0.4995, 0.0537], ["Ga", 0.0002, 0.832, 0.0542], ["Ga", 0.0015, 0.3336, 0.0529], ["N", 0.0, 0.5, 0.0667], ["N", 0.1667, 0.8333, 0.0667], ["N", 0.0, 0.0, 0.0667], ["N", 0.1667, 0.3333, 0.0667], ["N", 0.3333, 0.6667, 0.0667], ["N", 0.3333, 0.1667, 0.0667], ["N", 0.5, 0.5, 0.0667], ["N", 0.6667, 0.8333, 0.0667], ["N", 0.5, 0.0, 0.0667], ["N", 0.6667, 0.3333, 0.0667], ["N", 0.8333, 0.6667, 0.0667], ["N", 0.8333, 0.1667, 0.0667], ["Ga", 0.0, 0.5, 0.1069], ["Ga", 0.1667, 0.8333, 0.1069], ["Ga", 0.0, 0.0, 0.1069], ["Ga", 0.1667, 0.3333, 0.1069], ["Ga", 0.3333, 0.6667, 0.1069], ["Ga", 0.3333, 0.1667, 0.1069], ["Ga", 0.5, 0.5, 0.1069], ["Ga", 0.6667, 0.8333, 0.1069], ["Ga", 0.5, 0.0, 0.1069], ["Ga", 0.6667, 0.3333, 0.1069], ["Ga", 0.8333, 0.6667, 0.1069], ["Ga", 0.8333, 0.1667, 0.1069], ["N", 0.1667, 0.6667, 0.1201], ["N", 0.3333, 1.0, 0.1201], ["N", 0.1667, 0.1667, 0.1201], ["N", 0.3333, 0.5, 0.1201], ["N", 0.5, 0.8333, 0.1201], ["N", 0.5, 0.3333, 0.1201], ["N", 0.6667, 0.6667, 0.1201], ["N", 0.8333, 1.0, 0.1201], ["N", 0.6667, 0.1667, 0.1201], ["N", 0.8333, 0.5, 0.1201], ["N", 0.0, 0.8333, 0.1201], ["N", 1.0, 0.3333, 0.1201], ["Ga", 0.1667, 0.6667, 0.1604], ["Ga", 0.3333, 1.0, 0.1604], ["Ga", 0.1667, 0.1667, 0.1604], ["Ga", 0.3333, 0.5, 0.1604], ["Ga", 0.5, 0.8333, 0.1604], ["Ga", 0.5, 0.3333, 0.1604], ["Ga", 0.6667, 0.6667, 0.1604], ["Ga", 0.8333, 1.0, 0.1604], ["Ga", 0.6667, 0.1667, 0.1604], ["Ga", 0.8333, 0.5, 0.1604], ["Ga", 0.0, 0.8333, 0.1604], ["Ga", 1.0, 0.3333, 0.1604], ["N", 0.0, 0.5, 0.1736], ["N", 0.1667, 0.8333, 0.1736], ["N", 0.0, 0.0, 0.1736], ["N", 0.1667, 0.3333, 0.1736], ["N", 0.3333, 0.6667, 0.1736], ["N", 0.3333, 0.1667, 0.1736], ["N", 0.5, 0.5, 0.1736], ["N", 0.6667, 0.8333, 0.1736], ["N", 0.5, 0.0, 0.1736], ["N", 0.6667, 0.3333, 0.1736], ["N", 0.8333, 0.6667, 0.1736], ["N", 0.8333, 0.1667, 0.1736], ["Ga", 0.0, 0.5, 0.2139], ["Ga", 0.1667, 0.8333, 0.2139], ["Ga", 0.0, 0.0, 0.2139], ["Ga", 0.1667, 0.3333, 0.2139], ["Ga", 0.3333, 0.6667, 0.2139], ["Ga", 0.3333, 0.1667, 0.2139], ["Ga", 0.5, 0.5, 0.2139], ["Ga", 0.6667, 0.8333, 0.2139], ["Ga", 0.5, 0.0, 0.2139], ["Ga", 0.6667, 0.3333, 0.2139], ["Ga", 0.8333, 0.6667, 0.2139], ["Ga", 0.8333, 0.1667, 0.2139], ["N", 0.1667, 0.6667, 0.2271], ["N", 0.3333, 1.0, 0.2271], ["N", 0.1667, 0.1667, 0.2271], ["N", 0.3333, 0.5, 0.2271], ["N", 0.5, 0.8333, 0.2271], ["N", 0.5, 0.3333, 0.2271], ["N", 0.6667, 0.6667, 0.2271], ["N", 0.8333, 1.0, 0.2271], ["N", 0.6667, 0.1667, 0.2271], ["N", 0.8333, 0.5, 0.2271], ["N", 0.0, 0.8333, 0.2271], ["N", 1.0, 0.3333, 0.2271], ["H", 0.3333, 1.0, 0.2481], ["H", 0.1667, 0.1667, 0.2481], ["H", 0.3333, 0.5, 0.2481], ["H", 0.5, 0.8333, 0.2481], ["H", 0.6667, 0.6667, 0.2481], ["H", 0.6667, 0.1667, 0.2481], ["H", 0.8333, 0.5, 0.2481], ["H", 0.0, 0.8333, 0.2481], ["H", 1.0, 0.3333, 0.2481], ["O", 0.3171, 0.8641, 0.6621], ["Nb", 0.2501, 0.026, 0.9347], ["O", 0.0842, 0.0393, 0.9313], ["O", 0.4827, 0.1678, 0.6585], ["Nb", 0.9842, 0.3285, 0.7611], ["Nb", 0.5422, 0.7322, 0.8224], ["O", 0.5424, 0.244, 0.7169], ["O", 0.3515, 0.1553, 0.9622], ["Nb", 0.3375, 0.0001, 0.6389], ["O", 0.4995, 0.986, 0.9626], ["O", 0.432, 0.7538, 0.7962], ["O", 0.3329, 0.3191, 0.6584], ["Nb", 0.1544, 0.1563, 0.6408], ["O", 0.0212, 0.1795, 0.6596], ["La", 0.5692, 0.2698, 0.8913], ["O", 0.9273, 0.8066, 0.8647], ["O", 0.5739, 0.8694, 0.8515], ["La", 0.2059, 0.1493, 0.8609], ["La", 0.1511, 0.6683, 0.9352], ["O", 0.7606, 0.2254, 0.7536], ["O", 0.3045, 0.6637, 0.6163], ["O", 0.9829, 0.4555, 0.6132], ["O", 0.4398, 0.3419, 0.8611], ["La", 0.754, 0.7004, 0.6458], ["O", 0.4527, 0.0773, 0.8566], ["O", 0.5396, 0.0878, 0.7948], ["Nb", 0.3976, 0.038, 0.8197], ["O", 0.5379, 0.4409, 0.9156], ["O", 0.7823, 0.5232, 0.726], ["O", 0.1869, 0.315, 0.8964], ["O", 0.9826, 0.0824, 0.8815], ["Nb", 0.513, 0.3384, 0.6403], ["O", 0.0557, 0.8347, 0.7226], ["La", 0.7531, 0.8709, 0.8814], ["O", 0.6655, 0.8626, 0.9634], ["O", 0.3296, 0.6187, 0.8453], ["Nb", 0.5123, 0.8528, 0.7087], ["O", 0.9905, 0.3502, 0.7237], ["O", 0.2746, 0.848, 0.8249], ["O", 0.1975, 0.3294, 0.8408], ["Nb", 0.6355, 0.9805, 0.9402], ["O", 0.1969, 0.875, 0.6131], ["La", 0.6892, 0.0001, 0.7764], ["O", 0.7931, 0.4527, 0.917], ["Nb", 0.8938, 0.6972, 0.7076], ["O", 0.1172, 0.4785, 0.6595], ["Nb", 0.5749, 0.477, 0.8396], ["O", 0.0353, 0.0256, 0.6149], ["La", 0.5047, 0.4186, 0.7156], ["O", 0.8285, 0.0336, 0.9232], ["O", 0.6807, 0.3644, 0.9623], ["O", 0.5525, 0.8655, 0.9099], ["Nb", 0.6886, 0.5271, 0.9415], ["O", 0.1636, 0.8594, 0.9622], ["O", 0.5287, 0.4398, 0.7607], ["La", 0.6687, 0.0237, 0.6418], ["O", 0.4635, 0.6957, 0.6857], ["O", 0.2637, 0.5886, 0.8988], ["Nb", 0.8764, 0.6466, 0.8834], ["O", 0.6126, 0.8532, 0.7382], ["O", 0.9351, 0.1541, 0.7754], ["O", 0.1515, 0.2992, 0.9574], ["O", 0.7789, 0.6857, 0.9115], ["O", 0.3111, 0.6327, 0.9608], ["La", 0.7053, 0.3862, 0.772], ["La", 0.3448, 0.4719, 0.9322], ["O", 0.8869, 0.674, 0.6149], ["O", 0.9705, 0.4727, 0.9628], ["O", 0.2951, 0.2212, 0.7356], ["O", 0.5375, 0.5207, 0.9643], ["O", 0.7354, 0.4867, 0.8632], ["O", 0.6737, 0.8344, 0.619], ["O", 0.5108, 0.4998, 0.6177], ["La", 0.7582, 0.2705, 0.7059], ["O", 0.8539, 0.1659, 0.6132], ["La", 0.3517, 0.5462, 0.6478], ["O", 0.6162, 0.472, 0.6669], ["La", 0.0884, 0.6647, 0.6395], ["O", 0.4777, 0.5288, 0.813], ["O", 0.1945, 0.0308, 0.6613], ["La", 0.3158, 0.3174, 0.7811], ["O", 0.7982, 0.1725, 0.9644], ["O", 0.9335, 0.6527, 0.673], ["O", 0.6137, 0.377, 0.8141], ["O", 0.6392, 0.0178, 0.6896], ["La", 0.2916, 0.0415, 0.713], ["La", 0.3706, 0.8244, 0.875], ["O", 0.1607, 0.3235, 0.6167], ["O", 0.9663, 0.3163, 0.9172], ["Nb", 0.0194, 0.1629, 0.9169], ["Nb", 0.8304, 0.3229, 0.9387], ["O", 0.0441, 0.6639, 0.8928], ["O", 0.6695, 0.1657, 0.9202], ["O", 0.1793, 0.43, 0.7752], ["O", 0.7092, 0.8406, 0.8056], ["O", 0.8294, 0.6669, 0.964], ["O", 0.6397, 0.3399, 0.6148], ["O", 0.8232, 0.2665, 0.6593], ["O", 0.0525, 0.4724, 0.849], ["O", 0.4886, 0.0134, 0.6146], ["Nb", 0.9846, 0.3206, 0.6394], ["Nb", 0.1904, 0.4592, 0.8653], ["O", 0.7825, 0.7623, 0.6937], ["O", 0.3289, 0.1474, 0.904], ["O", 0.3791, 0.8868, 0.7231], ["O", 0.3344, 0.1773, 0.6153], ["O", 0.2882, 0.8971, 0.9147], ["La", 0.1831, 0.6053, 0.8053], ["O", 0.9557, 0.4654, 0.7811], ["O", 0.2946, 0.1281, 0.8136], ["O", 0.6339, 0.6635, 0.8537]]}, "definitions": "The barrier for holes is the channel's valence edge less the insulator's, and that for electrons is the insulator's conduction edge less the channel's. By our own rule, the glass's valence edge passes over one filled level for every 20 anions, which in oxides usually puts it 0.2 to 0.7 eV under the highest, and with nitrogen can put it further. Its conduction edge passes over up to as many empty levels that are spread over fewer than ten atoms.", "run_times": ["r²SCAN and HSE06 on the channel's crystal (4 atoms): 11 s on 16 vCPUs (Intel Xeon).", "melt, quench and vibrations of the glass with PET-MAD, 6 runs (96 atoms): 1,830 to 2,358 s each on 4 vCPUs (AMD EPYC).", "r²SCAN relaxation of the glass in the DFT code, 6 runs (96 atoms): 200 to 916 s each on 16 vCPUs (AMD EPYC).", "levels of the glass in the DFT code, once with HSE06 and twice with dielectric-dependent PBE0, 6 runs (96 atoms): 263 to 400 s each on 16 vCPUs (AMD EPYC, Intel Xeon).", "melt and quench of the insulator on the channel with PET-MAD, 10 runs (279 atoms): 1,415 to 2,935 s each on 16 vCPUs (AMD EPYC).", "r²SCAN relaxation of the stack in the DFT code, 10 runs (369 atoms): 418 to 813 s each on 16 vCPUs (AMD EPYC)."]}